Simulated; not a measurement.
{"formula": "LaAuSnTe3", "space_group": "Cmcm", "property": "band gap", "method": {"name": "HSE06, without phonons or spin–orbit coupling, but for the values that name the coupling", "program": "dft", "known_error": "In our tests on 27 semiconductors to which it gave under 1 eV, HSE06 missed the measured gap by 0.2 eV on average."}, "notes": ["HSE06's band edges were sought on its k-mesh, at points where the ground state's bands lie at or near their edges, and where its own levels pointed to a narrower gap. So a place that symmetry doesn't fix is usually taken from those bands, and is only rough.", "The change that spin–orbit coupling makes to the gap is from HSE06 made self-consistent with it.", "In our tests on 16 gaps under 4 eV, HSE06 with the coupling was 0.2 eV narrower than measured on average, and it can be 1 eV narrower in an ionic crystal.", "Coordinates of k are in the reciprocal axes of the conventional cell."], "structure": {"cell": {"a": 4.336, "b": 14.799, "c": 11.475}, "sites": [["La", "4a", 0, 0, 0], ["Au", "4c", 0, 0.474, 0.25], ["Sn", "4c", 0, 0.7724, 0.25], ["Te", "4c", 0, 0.0961, 0.25], ["Te", "8f", 0, 0.3478, 0.0694]], "relaxed_in": "r²SCAN+rVV10", "starting_structure": "a calculated one from the Open Quantum Materials Database"}, "values": {"band_gap_eV": 0.61, "gap_type": "indirect", "valence_top_at": "near k = (0.13, 0, 0)", "conduction_bottom_at": "zone-boundary point k = (0.5, 0.5, 0)", "least_direct_gap_eV": 1.29, "least_direct_gap_at": "Γ", "band_gap_with_spin_orbit_eV": 0.5, "least_direct_gap_with_spin_orbit_eV": 1.13}, "ground_state": {"method": "r²SCAN+rVV10", "program": "dft", "energy_above_hull_meV_per_atom": 104, "band_gap_eV": 0.36, "band_gap_with_spin_orbit_eV": 0.28, "magnetic_order": "none"}, "run_times": {"this_property": ["HSE06 single point with band energies, 2 runs (12 atoms): 14 s (12 k-points, bands at 2 k-points) and 30 s (48 k-points, bands at 1 k-point) on 16 vCPUs (AMD EPYC).", "HSE06+SOC single point with band energies (12 atoms, 12 k-points, bands at 2 k-points): 66 s on 32 vCPUs (AMD EPYC).", "Together these used 47 vCPU-minutes."]}}